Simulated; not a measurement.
{"series": "Responses to fields and strains: Al0.67Sc0.33N with 8 X on cation sites, in a cell of 48 formula units, as a film at +2% strain", "what_changes": "the element X", "about": "These values are gathered from the members' own records, and the series may have further members that aren't given here. A pair of members is compared in the methods that have both. The methods disagree on it if two put it in opposite orders, each by more than any stated margin, and it's otherwise too close to tell if one is within that margin. Signs are counted likewise. A percentage is null where the mean size is within the margin. Agreement between methods doesn't show that they're right.", "quantities": [{"quantity": "the wurtzite phase's static permittivity along c", "methods_and_checks": ["DFT, for one domain at 0 K, from structures that the learned potential PET-MAD proposed. Each functional has its own relaxations. Against measurements, the static permittivity of stress-free cells in r²SCAN+rVV10 had errors of −35 to +15% (9 values) in AlN and its alloys."], "members": [{"member": "B", "r²SCAN+rVV10": 18.02, "r²SCAN": 17.97, "PBEsol": 20.28, "LDA": 19.86}, {"member": "Y", "r²SCAN+rVV10": 18.51, "r²SCAN": 18.23, "PBEsol": 21.27, "LDA": 21.84}, {"member": "La", "r²SCAN+rVV10": 17.77, "r²SCAN": 17.91, "PBEsol": 19.12, "LDA": 18.73}, {"member": "Ga", "r²SCAN+rVV10": 15.0, "r²SCAN": 14.9, "PBEsol": 16.26, "LDA": 16.13}], "agreement": {"margin": 0.05, "all methods": {"on_each_member's_sign": {"agree": 4, "disagree": 0}, "on_each_pair's_order": {"agree": 6, "disagree": 0}}, "r²SCAN against r²SCAN+rVV10": {"on_each_member's_sign": {"agree": 4, "disagree": 0}, "on_each_pair's_order": {"agree": 6, "disagree": 0}, "mean_difference": -0.0725, "mean_absolute_difference_as_percent_of_the_mean_size": 0.8, "mean_absolute_difference_in_changes_between_members_as_percent_of_their_mean_size": 12.2}, "PBEsol against r²SCAN+rVV10": {"on_each_member's_sign": {"agree": 4, "disagree": 0}, "on_each_pair's_order": {"agree": 6, "disagree": 0}, "mean_difference": 1.91, "mean_absolute_difference_as_percent_of_the_mean_size": 11.0, "mean_absolute_difference_in_changes_between_members_as_percent_of_their_mean_size": 50.2}, "LDA against r²SCAN+rVV10": {"on_each_member's_sign": {"agree": 4, "disagree": 0}, "on_each_pair's_order": {"agree": 6, "disagree": 0}, "mean_difference": 1.81, "mean_absolute_difference_as_percent_of_the_mean_size": 10.5, "mean_absolute_difference_in_changes_between_members_as_percent_of_their_mean_size": 72.5}}}, {"quantity": "the wurtzite phase's e33, in C/m²", "methods_and_checks": ["DFT, for one domain at 0 K, from structures that the learned potential PET-MAD proposed. Each functional has its own relaxations. Against measurements, the constants e of stress-free cells in r²SCAN+rVV10 had errors of −13 to +24% (14 values) in AlN and its alloys."], "members": [{"member": "B", "r²SCAN+rVV10": 2.92, "r²SCAN": 2.8, "PBEsol": 3.16, "LDA": 3.24}, {"member": "Y", "r²SCAN+rVV10": 3.54, "r²SCAN": 3.4, "PBEsol": 3.99, "LDA": 4.24}, {"member": "La", "r²SCAN+rVV10": 2.46, "r²SCAN": 2.38, "PBEsol": 2.68, "LDA": 2.78}, {"member": "Ga", "r²SCAN+rVV10": 3.07, "r²SCAN": 2.95, "PBEsol": 3.27, "LDA": 3.44}], "agreement": {"margin": 0.015, "all methods": {"on_each_member's_sign": {"agree": 4, "disagree": 0}, "on_each_pair's_order": {"agree": 6, "disagree": 0}}, "r²SCAN against r²SCAN+rVV10": {"on_each_member's_sign": {"agree": 4, "disagree": 0}, "on_each_pair's_order": {"agree": 6, "disagree": 0}, "mean_difference": -0.115, "mean_absolute_difference_as_percent_of_the_mean_size": 3.8, "mean_absolute_difference_in_changes_between_members_as_percent_of_their_mean_size": 5.3}, "PBEsol against r²SCAN+rVV10": {"on_each_member's_sign": {"agree": 4, "disagree": 0}, "on_each_pair's_order": {"agree": 6, "disagree": 0}, "mean_difference": 0.278, "mean_absolute_difference_as_percent_of_the_mean_size": 9.3, "mean_absolute_difference_in_changes_between_members_as_percent_of_their_mean_size": 22.7}, "LDA against r²SCAN+rVV10": {"on_each_member's_sign": {"agree": 4, "disagree": 0}, "on_each_pair's_order": {"agree": 6, "disagree": 0}, "mean_difference": 0.428, "mean_absolute_difference_as_percent_of_the_mean_size": 14.3, "mean_absolute_difference_in_changes_between_members_as_percent_of_their_mean_size": 35.1}}}, {"quantity": "the wurtzite phase's d33 with its plane clamped, in pm/V", "methods_and_checks": ["DFT, for one domain at 0 K, from structures that the learned potential PET-MAD proposed. Each functional has its own relaxations. Against measurements, the constants d of stress-free cells in r²SCAN+rVV10 had errors of −22 to +28% (9 values) in AlN and its alloys."], "members": [{"member": "B", "r²SCAN+rVV10": 17.12, "r²SCAN": 16.32, "PBEsol": 20.86, "LDA": 20.22}, {"member": "Y", "r²SCAN+rVV10": 24.19, "r²SCAN": 22.96, "PBEsol": 31.79, "LDA": 32.14}, {"member": "La", "r²SCAN+rVV10": 13.78, "r²SCAN": 13.24, "PBEsol": 16.81, "LDA": 16.87}, {"member": "Ga", "r²SCAN+rVV10": 17.61, "r²SCAN": 16.7, "PBEsol": 21.38, "LDA": 21.93}], "agreement": {"margin": 0.05, "all methods": {"on_each_member's_sign": {"agree": 4, "disagree": 0}, "on_each_pair's_order": {"agree": 6, "disagree": 0}}, "r²SCAN against r²SCAN+rVV10": {"on_each_member's_sign": {"agree": 4, "disagree": 0}, "on_each_pair's_order": {"agree": 6, "disagree": 0}, "mean_difference": -0.87, "mean_absolute_difference_as_percent_of_the_mean_size": 4.8, "mean_absolute_difference_in_changes_between_members_as_percent_of_their_mean_size": 6.9}, "PBEsol against r²SCAN+rVV10": {"on_each_member's_sign": {"agree": 4, "disagree": 0}, "on_each_pair's_order": {"agree": 6, "disagree": 0}, "mean_difference": 4.53, "mean_absolute_difference_as_percent_of_the_mean_size": 25.0, "mean_absolute_difference_in_changes_between_members_as_percent_of_their_mean_size": 43.3}, "LDA against r²SCAN+rVV10": {"on_each_member's_sign": {"agree": 4, "disagree": 0}, "on_each_pair's_order": {"agree": 6, "disagree": 0}, "mean_difference": 4.62, "mean_absolute_difference_as_percent_of_the_mean_size": 25.4, "mean_absolute_difference_in_changes_between_members_as_percent_of_their_mean_size": 49.8}}}, {"quantity": "the wurtzite phase's thickness coupling kt², in %", "methods_and_checks": ["DFT, for one domain at 0 K, from structures that the learned potential PET-MAD proposed. Each functional has its own relaxations. Against measurements, the coupling of stress-free cells in r²SCAN+rVV10 had errors of −4 to +94% (7 values) in AlN and its alloys."], "members": [{"member": "B", "r²SCAN+rVV10": 23.9, "r²SCAN": 22.3, "PBEsol": 26.9, "LDA": 27.2}, {"member": "Y", "r²SCAN+rVV10": 34.3, "r²SCAN": 32.6, "PBEsol": 40.3, "LDA": 41.3}, {"member": "La", "r²SCAN+rVV10": 17.7, "r²SCAN": 16.6, "PBEsol": 21.0, "LDA": 22.0}, {"member": "Ga", "r²SCAN+rVV10": 28.9, "r²SCAN": 27.2, "PBEsol": 32.7, "LDA": 34.6}], "agreement": {"margin": 0.15, "all methods": {"on_each_member's_sign": {"agree": 4, "disagree": 0}, "on_each_pair's_order": {"agree": 6, "disagree": 0}}, "r²SCAN against r²SCAN+rVV10": {"on_each_member's_sign": {"agree": 4, "disagree": 0}, "on_each_pair's_order": {"agree": 6, "disagree": 0}, "mean_difference": -1.52, "mean_absolute_difference_as_percent_of_the_mean_size": 5.8, "mean_absolute_difference_in_changes_between_members_as_percent_of_their_mean_size": 3.5}, "PBEsol against r²SCAN+rVV10": {"on_each_member's_sign": {"agree": 4, "disagree": 0}, "on_each_pair's_order": {"agree": 6, "disagree": 0}, "mean_difference": 4.03, "mean_absolute_difference_as_percent_of_the_mean_size": 15.4, "mean_absolute_difference_in_changes_between_members_as_percent_of_their_mean_size": 17.3}, "LDA against r²SCAN+rVV10": {"on_each_member's_sign": {"agree": 4, "disagree": 0}, "on_each_pair's_order": {"agree": 6, "disagree": 0}, "mean_difference": 5.08, "mean_absolute_difference_as_percent_of_the_mean_size": 19.4, "mean_absolute_difference_in_changes_between_members_as_percent_of_their_mean_size": 22.8}}}, {"quantity": "the wurtzite phase's C33, in GPa", "methods_and_checks": ["DFT, for one domain at 0 K, from structures that the learned potential PET-MAD proposed. Each functional has its own relaxations. Against measurements, the stiffness of stress-free cells in r²SCAN+rVV10 had errors of −16 to +14% (19 values) in AlN and its alloys."], "members": [{"member": "B", "r²SCAN+rVV10": 171.0, "r²SCAN": 172.0, "PBEsol": 152.0, "LDA": 160.0}, {"member": "Y", "r²SCAN+rVV10": 146.0, "r²SCAN": 148.0, "PBEsol": 126.0, "LDA": 132.0}, {"member": "La", "r²SCAN+rVV10": 178.0, "r²SCAN": 180.0, "PBEsol": 159.0, "LDA": 165.0}, {"member": "Ga", "r²SCAN+rVV10": 174.0, "r²SCAN": 177.0, "PBEsol": 153.0, "LDA": 157.0}], "agreement": {"margin": 1.5, "all methods": {"on_each_member's_sign": {"agree": 4, "disagree": 0}, "on_each_pair's_order": {"agree": 5, "disagree": 1}}, "r²SCAN against r²SCAN+rVV10": {"on_each_member's_sign": {"agree": 4, "disagree": 0}, "on_each_pair's_order": {"agree": 6, "disagree": 0}, "mean_difference": 2.0, "mean_absolute_difference_as_percent_of_the_mean_size": 1.2, "mean_absolute_difference_in_changes_between_members_as_percent_of_their_mean_size": 6.1}, "PBEsol against r²SCAN+rVV10": {"on_each_member's_sign": {"agree": 4, "disagree": 0}, "on_each_pair's_order": {"agree": 5, "disagree": 0, "too_close_to_tell": 1}, "mean_difference": -19.8, "mean_absolute_difference_as_percent_of_the_mean_size": 11.8, "mean_absolute_difference_in_changes_between_members_as_percent_of_their_mean_size": 7.1}, "LDA against r²SCAN+rVV10": {"on_each_member's_sign": {"agree": 4, "disagree": 0}, "on_each_pair's_order": {"agree": 5, "disagree": 1}, "mean_difference": -13.8, "mean_absolute_difference_as_percent_of_the_mean_size": 8.2, "mean_absolute_difference_in_changes_between_members_as_percent_of_their_mean_size": 19.2}}}]}